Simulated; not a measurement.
{"formula": "NbB", "space_group": "Cmcm", "property": "relaxed structure and ground state", "method": {"name": "rVV10", "program": "VASP 6.6.1", "in_general": "The crystal is relaxed with density functional theory in VASP, a plane-wave PAW code, using rVV10, a nonlocal van der Waals functional, with spin. DFT starts from a learned potential's guess (PET-MAD or PET-OMat) where that lies near the starting structure, and from the starting structure too where the guess goes far. A few collinear magnetic orders are tried wherever a moment survives, and the relaxation keeps the starting symmetry unless such an order lowers it. All this is at 0 K, for perfectly ordered crystals, without zero-point energy, spin–orbit coupling or a Hubbard U. VASP gives the energies, forces and stresses, and our own optimiser moves the atoms and the cell, with the stress corrected for the finite cutoff."}, "values": {"volume_Å3_per_atom": 11.62, "density_g_per_cm3": 7.41, "formation_energy_eV_per_atom": -0.735, "band_gap_eV": 0.0, "magnetic_order": "none"}, "structure": {"cell": {"a": 3.32, "b": 8.806, "c": 3.18}, "sites": [["Nb", "4c", 0, 0.1451, 0.25], ["B", "4c", 0, 0.4426, 0.25]], "relaxed_in": "rVV10", "starting_structure": "a measured one from the Crystallography Open Database", "before_relaxation": {"space_group": "Cmcm", "cell": {"a": 3.298, "b": 8.724, "c": 3.166}, "sites": [["Nb", "4c", 0, 0.146, 0.25], ["B", "4c", 0, 0.444, 0.25]]}}, "measured": ["Measured at an unlisted temperature: a = 3.298 Å, b = 8.724 Å and c = 3.166 Å (Acta Chemica Scandinavica, 1950; COD 1511254). The relaxed volume is 2.1% larger. In the measured cell, the relaxed fractional coordinates put every atom within 0.02 Å of its measured place."], "notes_on_the_results": {"notes": ["Relaxed NbB: space group Cmcm, 4 atoms in the primitive cell, 11.62 Å³ per atom, 7.41 g/cm³", "Neighbours: Nb has 7 B (4 at 2.42, 2 at 2.44 and 1 at 2.62 Å) and 10 Nb at 2.95 to 3.32 Å. B has 2 B at 1.88 Å (115° apart) and 7 Nb (4 at 2.42, 2 at 2.44 and 1 at 2.62 Å).", "Formation energy: −0.735 eV per atom, from bcc Nb (space group Im-3m) and α-rhombohedral B (space group R-3m).", "Magnetism: no moments. No lower state came from starting with parallel spins.", "Band gap (rVV10): none, so it is a metal. Its electrons could fill whole bands, but these overlap the next by at least 1.74 eV. The density of states at the Fermi level, averaged over about 0.1 eV, is 0.25 per eV per atom."]}, "run_times": {"this_calculation": ["VASP, rVV10 single point, 3 runs (4 atoms, light settings): from 18 s (480 k-points) to 32 s (480 k-points, spin-polarised) on 16 vCPUs, summing to 81 s.", "The learned potential PET-OMat, finite-difference Hessian to precondition DFT's relaxation, 2 runs (4 atoms): 5 to 6 s each on 4 vCPUs (AMD EPYC).", "VASP, rVV10 relaxation, 2 runs (4 atoms, 4 steps): 76 s (400 k-points) and 2.8 min (2,304 k-points) on 16 vCPUs.", "VASP, rVV10 single point with band energies (4 atoms, 864 k-points, bands at 375 k-points): 52 s on 16 vCPUs (Intel Xeon).", "Together these used 1.7 vCPU-hours."]}}